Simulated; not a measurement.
{"formula": "TiV6W5", "space_group": "Immm", "property": "relaxed structure and formation energy", "method": {"name": "r²SCAN", "program": "our DFT code", "known_error": "On magnetic metals in our tests, it missed measured formation enthalpies by 0.08 eV per atom and volumes by 2% on average. Its competing phases and elements may have used any of our builds. Put on one zero, their energies agreed within 0.13 meV per atom in nine of ten, but about one magnetic run in fifty ended in another state."}, "notes": ["A learned potential took the relaxation's first steps, and DFT finished it. No distortion of lower symmetry was looked for, except any that an order of spins or orbitals brings, so the crystal may be unstable against one.", "The values with spin–orbit coupling rest on a further run, with no atom moved and the spins started along c. All the others leave it out. In our tests on six compounds, our DFT code and VASP differed by 0.01 eV per atom on average in the coupling's effect on the formation energy.", "The hull is built from a list of measured and predicted phases of these elements, in the same method. Most of those were relaxed by a learned potential and then loosely by DFT, which in a few left the potential's cell as it was.", "In our tests the cohesive energies of 22 transition metals missed by 0.4 eV per atom on average, and a compound carries its elements' errors in proportion.", "The states at the Fermi level are averaged over about 0.1 eV.", "A label such as V1 counts that element's sites, in the structure's order.", "The formation energy is relative to ω-Ti (lower in r²SCAN than its usual form), bcc V and bcc W.", "Our list of phases has no other structure of this formula, so none was compared."], "caution": "Some of these results are doubtful; see the notes after them.", "structure": {"cell": {"a": 4.333, "b": 6.148, "c": 13.07}, "sites": [["Ti", "2a", 0, 0, 0], ["V", "4h", 0, 0.244, 0.5], ["V", "8l", 0, 0.2526, 0.1686], ["W", "2d", 0.5, 0, 0.5], ["W", "4i", 0, 0, 0.3325], ["W", "4j", 0.5, 0, 0.1635]], "relaxed_in": "r²SCAN", "before_relaxation": {"source": "a calculated one from the Alexandria database", "space_group": "Immm", "cell": {"a": 4.36, "b": 6.178, "c": 13.139}, "sites": [["Ti", "2a", 0, 0, 0], ["V", "4h", 0, 0.2456, 0.5], ["V", "8l", 0, 0.2523, 0.1684], ["W", "2d", 0.5, 0, 0.5], ["W", "4i", 0, 0, 0.3328], ["W", "4j", 0.5, 0, 0.1639]]}}, "values": {"formation_energy_eV_per_atom": -0.054, "energy_above_hull_meV_per_atom": 17, "cohesive_energy_eV_per_atom": 6.1, "band_gap_eV": 0.0, "states_at_fermi_level_per_eV_per_atom": 0.95, "unenhanced_sommerfeld_coefficient_mJ_per_K2_per_mol_of_atoms": 2.23, "density_g_per_cm3": 12.14, "volume_Å3_per_atom": 14.51, "magnetic_order": "ferromagnetic", "kind_of_order_is_decided_in_this_method": false, "net_moment_μB_per_formula_unit": 0.94, "formation_energy_with_spin_orbit_eV_per_atom": -0.044, "band_gap_with_spin_orbit_eV": 0.0, "states_at_fermi_level_with_spin_orbit_per_eV_per_atom": 0.96, "dimensions_of_bonding": 3, "is_polar": false, "nearest_neighbours_Å": {"V–W": 2.64, "Ti–V": 2.68}, "neighbours": {"Ti": "8 V (4 at 2.68 and 4 at 2.70 Å) and 6 W (4 at 3.04 and 2 at 3.07 Å)", "V1": "6 W (2 at 2.64 and 4 at 2.65 Å), 2 Ti at 2.68 Å and 6 V (1 at 3.00, 4 at 3.09 and 1 at 3.15 Å)", "V2": "7 W (3 at 2.65, 3 at 2.67 and 1 at 2.68 Å), 1 Ti at 2.70 Å and 6 V (3 at 3.04, 2 at 3.09 and 1 at 3.11 Å)", "W1": "8 V (4 at 2.64 and 4 at 2.68 Å), 2 Ti at 3.07 Å and 4 W at 3.08 Å", "W2": "8 V at 2.65 Å and 6 W (2 at 3.07, 2 at 3.08 and 2 at 3.09 Å)", "W3": "8 V (2 at 2.65 and 6 at 2.67 Å), 2 Ti at 3.04 Å and 4 W (2 at 3.07 and 2 at 3.09 Å)"}, "lowest_mixture_of_other_formulas": [{"formula": "V4W5", "space_group": "C2/m", "share_of_atoms": 0.75, "formation_energy_eV_per_atom": -0.09, "structure_is_from": "OQMD"}, {"formula": "TiV2", "space_group": "I4/mmm", "share_of_atoms": 0.25, "formation_energy_eV_per_atom": -0.016, "structure_is_from": "Alexandria"}], "energy_above_that_mixture_meV_per_atom": 17}, "notes_on_the_results": {"notes": ["The relaxed crystal is itself among the listed phases, one from Alexandria.", "The magnetic order is undecided, since the lowest states are too close to rank with confidence. DFT often gives a metal weak moments that the real one lacks, so this one's may not be real."]}, "run_times": {"relaxation_and_ground_state": ["The learned potential PET-OMat, first guess at the structure, which DFT may not use (12 atoms): 9 s on 4 vCPUs (AMD EPYC).", "Our DFT code, r²SCAN single point, 10 runs (12 atoms): from 11 s (192 k-points, light settings) to 36 s (192 k-points, spin-polarised, light settings) on 4 vCPUs (AMD EPYC), summing to 4.4 min.", "Our DFT code, r²SCAN single point, 7 runs (spin-polarised): from 7 s (12 atoms, 256 k-points, light settings) to 71 s (24 atoms, 120 k-points, light settings) on 16 vCPUs (AMD EPYC), summing to 3.6 min.", "Our DFT code, r²SCAN relaxation, 3 runs (240 k-points, spin-polarised, 5 steps): from 20 s (12 atoms) to 65 s (24 atoms) on 16 vCPUs (AMD EPYC), summing to 1.9 min.", "Our DFT code, r²SCAN single point with band energies (12 atoms, 480 k-points, bands at 220 k-points, spin-polarised): 39 s on 16 vCPUs (AMD EPYC).", "Our DFT code, r²SCAN single point with density of states (12 atoms, 135 k-points, 1,080-point k-mesh for the density of states, spin-polarised): 20 s on 16 vCPUs (AMD EPYC).", "Our DFT code, r²SCAN+SOC single point with density of states (12 atoms, 135 k-points, 1,080-point k-mesh for the density of states): 66 s on 16 vCPUs (AMD EPYC).", "Together these used 2.3 vCPU-hours."]}}